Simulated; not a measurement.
{"property": "adsorption energy", "adsorbate": "HCl", "adsorbate_name": "hydrogen chloride", "adsorbate_formula": "HCl", "surface": "bare NiAl(110)", "series": ["Adsorption of the hydrides of Si, P, S and Cl on bare NiAl(110), changing the element", "Adsorption of the hydrogen halides on bare NiAl(110), changing the halogen", "Adsorption of chlorinating gases on bare NiAl(110), changing the gas", "Adsorption of HCl on bare silicides and aluminides, changing the compound"], "definition": "The energy of the slab with one adsorbate, less those of the relaxed clean slab and the free adsorbate, so that a negative one means binding. It has no zero-point, thermal or spin–orbit term.", "method": "Plane-wave PAW DFT in our DFT code, with a dipole correction and Gaussian smearing of 0.2 eV, extrapolated to none. r²SCAN+rVV10 relaxed the slabs at a cutoff of 570 eV with a shifted 2×2 mesh, and their energies are single points with a Γ-centred 3×3 mesh. rev-vdW-DF2 and vdW-DF2 each relaxed the lowest structure and its references again, with no search of its own (so a looser form may be lower in it) and with the slab scaled to its own lattice, at 510 eV (570 for vdW-DF2). VASP 6.6.1 repeated the main single points at 600 eV, from two starts of the spins and with a free moment. The free adsorbate is in a box, at Γ with 0.01 eV of smearing. Our DFT code's cutoffs are the middle of a smooth edge, and its single points have its search for lower electronic states. The slab's runs have no spin.", "slab": "The slab was cut from the bulk crystal, with 4 atomic layers. The lowest 2 are held at the bulk's places. Its cell has 32 Ni and 32 Al, and one adsorbate on one side, which is 1.08 per nm².", "search": "The learned potential PET-MAD with D3 and another learned potential proposed poses from 208 starts and 24 further moves. DFT took a few steps in 10 trials, and went on to relax 4. The search was for the whole molecule, and didn't look for its reactions, whose products may lie much lower. Starts were put in contact, so a barrier may lie between the gas and a structure here.", "known_errors": "Against 16 measured energies of NH₃ and small organic molecules on Cu, Ag, Au and Pt, r²SCAN+rVV10 failed our check. It missed them by 0.22 eV on average (31% of their mean), always binding too strongly, and changes between like cases by 0.22 eV (42%). The other methods' errors in the energies were 11% in rev-vdW-DF2, 34% in vdW-DF2 and 55% in RPBE (4 cases). None of those adsorbates had Cl. Against the RPA on its own structures, on Cu, Ru, Mo and TiN, r²SCAN+rVV10 bound molecules more strongly by 0.42 eV on average (44%, in 38 cases), and atoms and radicals by 0.45 eV (12%, in 17). rev-vdW-DF2 did so by 21% and 13%. In 70 random cases, two searches that were at least as thorough as this one differed by over 0.05 eV in five (by up to 1.2 eV, or about 50%), and in a sixth only one of them found a minimum with the molecule whole. So a lower structure is missed in a few per cent or more. In 25 cases, 1.3 to 2 times the area moved the energy by 0.02 eV on average (1%), and 0.19 at most. On ten metallic faces two more held layers moved CO's and O's energies by 0.06 eV on average (2%), and by 0.13 at most.", "adsorption_energy_eV": {"r²SCAN+rVV10": -0.24, "rev-vdW-DF2": -0.23, "vdW-DF2": -0.21, "r²SCAN+rVV10 in VASP": -0.24}, "agreement": "The 3 functionals agree on the sign. They span 0.03 eV, or 12% of r²SCAN+rVV10's value.", "in_r²SCAN+rVV10": {"geometry": {"about": "A bond here is a distance within 0.4 Å of the sum of two covalent radii, or 0.3 Å with H.", "binding": "No atom of it is within bonding distance of the surface, and it has no ordinary hydrogen bond.", "pair_that_comes_nearest_to_a_bond_ang": {"adsorbate H to surface Ni": 2.35}, "height_of_its_lowest_Cl_over_the_outermost_Al_and_Ni_ang": 3.56, "its_most_changed_bonds_free_and_adsorbed_ang": {"Cl–H": [[1.278, 1.306]]}, "largest_move_in_the_slab_but_for_H_ang": {"Al": 0.0}, "shortest_distance_to_its_periodic_images_ang": 9.9}, "parts_of_the_energy_eV": {"straining_the_slab": 0.0, "straining_the_adsorbate": 0.01, "joining_the_two_in_those_shapes": -0.25}, "rVV10's_term_within_the_whole_eV": -0.1, "bader_charges_e": {"net_on_the_adsorbate's_atoms": -0.09}, "dipole_of_the_free_adsorbate_debye": 1.12, "work_function_clean_and_covered_eV": [4.87, 5.33], "d_band_centre_of_the_clean_site_from_the_fermi_level_eV": {"Ni": -1.65}, "vibrations": {"about": "Harmonic and unscaled. The slab is fixed. Modes against the surface are rough, and those under 100 cm⁻¹ aren't listed.", "free_per_cm": [2974], "adsorbed_per_cm": [2538, 244, 152], "change_of_zero_point_energy_on_adsorption_eV": 0.0}, "structure": {"about": "In Å, from the slab's nearest atom, with z along the outward normal.", "cell_ang": [[11.43, 0.0, 0.0], [-5.715, 8.082, 0.0], [0.0, 0.0, 23.0]], "adsorbate": ["Cl -0.04 0.03 3.66", "H -0.06 0.01 2.35"], "nearest_atoms_of_the_slab": ["Ni 0.00 0.00 0.00", "Al -1.43 2.02 0.20", "Al -1.43 -2.02 0.20", "Al 1.43 2.02 0.20", "Al 1.43 -2.02 0.20", "Ni -2.85 0.00 0.00", "Ni 2.86 0.00 0.00", "Al -1.43 0.00 -1.91", "Al 1.43 0.00 -1.90", "Ni 0.00 4.04 0.00"]}}, "as_the_other_functionals_relaxed_it": {"rev-vdW-DF2": {"lattice_longer_by_percent": 0.8, "distance_from_its_H_to_Ni_ang": 2.31}, "vdW-DF2": {"lattice_longer_by_percent": 2.8, "distance_from_its_H_to_Ni_ang": 2.52}}, "orbital_levels_from_the_vacuum_eV": {"about": "An empty level within 1.2 eV of the vacuum is left out.", "r²SCAN+rVV10": {"free_adsorbate": {"highest_filled": -8.34}}}, "runs_below": "They are those on the slab with its adsorbate, and any that ran out of memory. The references' had like inputs, and are left out with their warnings. The first steps were stopped after six on purpose, which our DFT code can call a failure.", "run_times": ["relaxations with a learned potential, and not DFT (66 atoms): 22 s on one shared H100.", "search for poses with the learned potential PET-MAD-S 1.6.0 and D3 (66 atoms): 301 s on 16 vCPUs (Intel Xeon).", "r²SCAN+rVV10 first steps from several poses in our DFT code, 3 runs (66 atoms): 173 to 356 s each on 8 vCPUs (AMD EPYC).", "r²SCAN+rVV10 relaxation in our DFT code, 2 runs (66 atoms): 38 to 52 s each on 8 vCPUs (AMD EPYC).", "r²SCAN+rVV10 forces at displaced structures, for vibrations, in our DFT code (66 atoms): 317 s on 8 vCPUs (AMD EPYC).", "r²SCAN+rVV10 single point in our DFT code, 4 runs (66 atoms): 213 to 275 s each on 8 vCPUs (AMD EPYC).", "rev-vdW-DF2 relaxation in our DFT code (66 atoms): 98 s on 8 vCPUs (AMD EPYC).", "rev-vdW-DF2 single point in our DFT code (66 atoms): 54 s on 8 vCPUs (AMD EPYC).", "vdW-DF2 relaxation in our DFT code (66 atoms): 122 s on 8 vCPUs (AMD EPYC).", "vdW-DF2 single point in our DFT code (66 atoms): 80 s on 8 vCPUs (AMD EPYC)."]}